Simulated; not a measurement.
{"material": "amorphous SiO₂/largely crystalline HfO₂ with an oxide layer of 75% Cs and 25% Pb", "family": "dipole layers between amorphous silica and largely crystalline hafnia", "design": {"dopant": "Cs", "codopant": "Pb", "share": 25}, "added_cations_1e14_per_cm2": {"Cs": 5.44, "Pb": 1.81}, "method": "Learned potentials made this structure. NEP89 quenched the two films, and PET-MAD relaxed them, and then, with every mass set to 25 u, melted the middle of the stack at 5000 K, held it at 3200 K for 4.5 ps, cooled it to 1400 K in 9 ps and then to 100 K, and relaxed it. r²SCAN at 500 eV (PAW, Γ point, dipole correction) then relaxed it for up to 12 steps, towards 0.12 eV/Å. Atoms tagged 0 stayed where the potentials put them, and those tagged 2 moved as one body. The undoped stacks' and crystalline oxides' values were calculated beforehand in the DFT code, with the same PAW files. A threshold shift is the vacuum step of a blank, which is the same stack with a layer of HfO₂, less this stack's.", "check_against_measurements": "This method missed its check: for six elements, differences between mean shifts were 0.32 V off, where 0.25 was allowed and predicting no change gives 0.44. That supports a large change's direction, and not its size. The other quantities are unchecked. No measured shift was compared for Cs. No measured shift was compared for Pb.", "limits": "There is no silicon channel, gate metal or fixed charge, and the layer was put at the interface by hand. The potentials have no explicit long-range electrostatics. PET-MAD's energies favour large dipoles more than r²SCAN's do, so it probably exaggerates differences between layers. The slab's free faces can set its gap. The melt's height is fixed by an assumed volume for each oxide, which the added thickness mostly repeats.", "note": "This is one small glass. Its step scatters from glass to glass by 0.6 to 1.2 V, depending on the layer, so only the mean of many is a prediction. A state's shares are as the DFT code divides it among the atoms, and another division would give other shares.", "zero_of_the_shifts": "The blank only adds HfO₂ to HfO₂, which should shift nothing, yet its vacuum step lies 0.26 ± 0.05 V from that of the stack with no layer, for an unknown cause. So the zero of these shifts is unsure by about that much, and those from the blank were mostly more negative than the measured ones.", "threshold_shift_of_all_cells_V": {"mean": -2.036, "standard_error": 0.105, "cells": 127, "mean_from_the_stack_with_no_layer": -1.767}, "r2SCAN": {"vacuum_step_hafnia_less_silica_eV": -1.284, "slab_gap_eV": 2.94, "highest_filled_state_shares": {"O": 0.78, "Si": 0.03, "Hf": 0.02, "Pb": 0.16, "Cs": 0.01}, "lowest_empty_state_shares": {"O": 0.39, "Si": 0.0, "Hf": 0.6, "Pb": 0.0, "Cs": 0.0}, "threshold_shift_V": 0.536, "largest_force_left_eV_per_angstrom": 0.659, "dopants": {"Cs": {"effective_coordination_number": 5.23, "oxygen_bond_angstrom": 3.115, "share_of_its_oxygens_on_Si": 0.67, "share_of_its_oxygens_on_Hf": 0.33}, "Pb": {"effective_coordination_number": 3.89, "oxygen_bond_angstrom": 2.319, "share_of_its_oxygens_on_Si": 0.0, "share_of_its_oxygens_on_Hf": 1.0}}, "Si_O_Si_bridges": 47, "oxygens_on_one_Si": 3, "O_O_bonds": 0}, "structure_from_the_learned_potentials": {"cell_angstrom": [10.5, 10.5, 30.0], "elements": "O Si Si O Si Si O O O O O O O O Si Si O Si O O Si O Si O O O O O O O O O Si Si Si Si O Si O O O O O O O O O Si Si Si O O Si O Si Si Si O O Si O Si O O O O O O O O Si O O O O Hf O Hf Hf O O Hf O O Hf O O O O O O O O O Hf O O O O Hf Hf O Hf Hf Hf O O Hf O Hf O O Hf Hf Hf O Hf O Hf Hf O Hf O O O O O O O O O O O O Hf O O Hf O O Hf Hf O O Pb Pb Cs Cs O Cs Cs O O Cs O Cs O", "tags": "0011110101001001111010101000011110000011100111111000010001011110000010012121122121112112222211121212122112222122222112121111111221211112222112121111111111111", "positions_angstrom": [[3.792, 8.636, 7.574], [7.759, 6.128, 5.841], [9.686, 1.287, 9.415], [5.501, 9.408, 12.173], [0.026, 8.769, 8.889], [1.438, 8.544, 11.694], [2.529, 9.743, 5.645], [4.117, 5.326, 9.792], [0.84, 8.974, 7.448], [9.631, 7.374, 8.919], [9.82, 1.981, 7.977], [0.315, 0.647, 5.957], [1.081, 8.515, 10.089], [5.934, 2.507, 5.551], [5.158, 8.145, 8.315], [5.998, 0.412, 11.674], [7.273, 2.728, 14.51], [3.173, 1.282, 8.966], [2.334, 2.106, 12.163], [5.305, 6.587, 7.933], [1.646, 0.882, 11.279], [7.894, 6.068, 7.452], [5.075, 5.262, 11.126], [7.062, 10.428, 5.505], [8.52, 2.141, 10.084], [6.581, 5.103, 5.393], [7.075, 1.338, 7.703], [5.059, 8.904, 5.268], [7.426, 7.683, 5.432], [5.023, 8.339, 9.889], [3.069, 8.368, 11.771], [6.292, 2.97, 9.706], [7.672, 3.652, 10.421], [0.003, 4.905, 5.98], [1.467, 10.311, 6.73], [2.9, 5.617, 5.774], [6.392, 8.9, 7.573], [5.436, 4.038, 5.858], [4.221, 4.096, 11.964], [5.005, 6.7, 11.938], [8.015, 3.44, 12.05], [0.161, 3.307, 5.827], [8.515, 2.015, 5.654], [6.622, 5.033, 10.86], [1.196, 10.13, 12.187], [9.646, 10.132, 9.215], [3.253, 2.708, 9.857], [8.036, 2.225, 13.166], [6.114, 1.536, 8.962], [7.073, 1.446, 6.084], [10.377, 5.223, 7.579], [4.625, 1.343, 8.282], [3.629, 8.592, 5.938], [8.757, 4.792, 9.628], [6.535, 8.962, 5.934], [9.963, 1.967, 6.357], [4.356, 5.309, 8.198], [0.497, 1.554, 10.373], [9.2, 5.596, 5.259], [3.732, 2.624, 11.453], [2.809, 0.308, 10.238], [4.618, 8.222, 11.443], [6.292, 0.358, 10.085], [1.372, 5.433, 5.306], [4.016, 4.548, 5.187], [2.956, 5.472, 7.4], [5.168, 4.098, 7.474], [2.117, 0.875, 7.803], [9.538, 1.794, 13.647], [3.246, 7.139, 5.366], [9.157, 5.873, 8.432], [7.248, 0.847, 12.594], [4.303, 7.443, 24.813], [0.713, 2.663, 17.068], [0.805, 10.257, 24.768], [6.014, 10.367, 20.738], [5.979, 9.179, 19.102], [0.805, 3.638, 23.278], [4.305, 8.889, 23.291], [2.419, 4.159, 18.961], [6.057, 5.052, 22.796], [4.312, 7.795, 19.581], [0.754, 3.978, 21.055], [7.719, 6.436, 20.814], [4.304, 3.637, 23.28], [9.542, 4.374, 18.87], [4.431, 1.05, 20.584], [6.057, 10.302, 22.806], [0.804, 5.003, 24.753], [7.802, 10.257, 24.768], [7.807, 5.004, 24.753], [2.555, 5.051, 22.797], [7.955, 3.928, 21.142], [9.325, 9.327, 19.007], [2.652, 10.476, 20.67], [7.802, 2.199, 24.809], [0.923, 6.557, 20.893], [7.802, 7.444, 24.812], [9.804, 1.761, 19.804], [6.054, 6.299, 24.383], [7.687, 7.846, 19.298], [4.302, 2.197, 24.811], [0.805, 8.891, 23.293], [0.808, 2.927, 19.008], [8.011, 2.818, 19.307], [2.555, 2.522, 22.996], [9.555, 7.776, 23.002], [7.804, 8.89, 23.292], [9.553, 10.303, 22.812], [6.038, 5.231, 20.657], [6.054, 7.776, 23.0], [2.554, 10.304, 22.809], [9.554, 6.298, 24.383], [9.553, 1.056, 24.392], [2.554, 6.299, 24.383], [0.75, 9.455, 20.971], [9.601, 5.391, 20.771], [0.804, 2.199, 24.808], [9.381, 10.452, 20.58], [6.054, 1.052, 24.39], [9.455, 4.999, 15.779], [0.971, 7.894, 19.3], [9.598, 6.888, 19.37], [4.294, 9.082, 21.187], [2.674, 6.723, 19.084], [5.887, 6.63, 19.054], [7.451, 1.116, 20.25], [9.553, 2.524, 22.998], [4.308, 10.255, 24.765], [7.858, 2.348, 17.414], [4.305, 5.003, 24.754], [4.308, 6.421, 21.03], [2.673, 9.201, 19.124], [1.996, 1.463, 19.62], [9.567, 6.094, 17.412], [9.555, 5.051, 22.796], [6.052, 2.524, 22.997], [7.803, 3.638, 23.279], [2.555, 7.777, 23.001], [4.269, 3.9, 21.046], [2.568, 5.272, 20.658], [2.554, 1.054, 24.391], [7.782, 9.158, 21.142], [0.804, 7.443, 24.812], [4.228, 2.667, 19.041], [9.302, 2.784, 15.784], [2.068, 4.928, 15.568], [6.21, 4.863, 16.323], [7.961, 7.184, 17.369], [6.414, 0.209, 15.98], [1.142, 4.925, 10.661], [0.654, 7.521, 12.582], [4.83, 1.527, 11.889], [8.383, 6.712, 12.666], [6.283, 3.904, 19.152], [0.74, 10.005, 15.267], [0.617, 7.307, 17.338]]}, "structure_after_r2SCAN": {"cell_angstrom": [10.5, 10.5, 30.0], "elements": "O Si Si O Si Si O O O O O O O O Si Si O Si O O Si O Si O O O O O O O O O Si Si Si Si O Si O O O O O O O O O Si Si Si O O Si O Si Si Si O O Si O Si O O O O O O O O Si O O O O Hf O Hf Hf O O Hf O O Hf O O O O O O O O O Hf O O O O Hf Hf O Hf Hf Hf O O Hf O Hf O O Hf Hf Hf O Hf O Hf Hf O Hf O O O O O O O O O O O O Hf O O Hf O O Hf Hf O O Pb Pb Cs Cs O Cs Cs O O Cs O Cs O", "tags": "0011110101001001111010101000011110000011100111111000010001011110000010012121122121112112222211121212122112222122222112121111111221211112222112121111111111111", "positions_angstrom": [[3.792, 8.636, 7.574], [7.759, 6.128, 5.841], [9.653, 1.265, 9.408], [5.54, 9.392, 12.158], [0.024, 8.76, 8.884], [1.472, 8.519, 11.672], [2.529, 9.743, 5.645], [4.082, 5.329, 9.784], [0.84, 8.974, 7.448], [9.625, 7.374, 8.917], [9.82, 1.981, 7.977], [0.315, 0.647, 5.957], [1.089, 8.508, 10.074], [5.934, 2.507, 5.551], [5.158, 8.145, 8.315], [5.987, 0.416, 11.661], [6.998, 3.038, 14.252], [3.172, 1.284, 8.964], [2.303, 2.073, 12.145], [5.305, 6.587, 7.933], [1.624, 0.851, 11.254], [7.894, 6.068, 7.452], [5.05, 5.251, 11.108], [7.062, 10.428, 5.505], [8.467, 2.11, 10.028], [6.581, 5.103, 5.393], [7.075, 1.338, 7.703], [5.059, 8.904, 5.268], [7.426, 7.683, 5.432], [5.034, 8.326, 9.885], [3.1, 8.419, 11.771], [6.271, 2.974, 9.706], [7.666, 3.669, 10.397], [0.003, 4.905, 5.98], [1.467, 10.311, 6.73], [2.9, 5.617, 5.774], [6.392, 8.9, 7.573], [5.436, 4.038, 5.858], [4.212, 4.073, 11.942], [4.973, 6.683, 11.943], [8.127, 3.527, 11.956], [0.161, 3.307, 5.827], [8.515, 2.015, 5.654], [6.592, 5.058, 10.806], [1.177, 10.095, 12.162], [9.627, 10.11, 9.194], [3.215, 2.707, 9.844], [7.958, 2.349, 13.138], [6.118, 1.536, 8.97], [7.073, 1.446, 6.084], [10.377, 5.223, 7.579], [4.625, 1.343, 8.282], [3.629, 8.592, 5.938], [8.738, 4.79, 9.591], [6.535, 8.962, 5.934], [9.963, 1.967, 6.357], [4.356, 5.309, 8.198], [0.466, 1.519, 10.362], [9.2, 5.596, 5.259], [3.704, 2.606, 11.437], [2.788, 0.293, 10.213], [4.642, 8.221, 11.441], [6.273, 0.338, 10.063], [1.372, 5.433, 5.306], [4.016, 4.548, 5.187], [2.956, 5.472, 7.4], [5.168, 4.098, 7.474], [2.117, 0.875, 7.803], [9.368, 1.825, 13.705], [3.246, 7.139, 5.366], [9.157, 5.873, 8.432], [7.206, 0.94, 12.531], [3.984, 8.874, 24.491], [0.461, 4.23, 16.842], [0.486, 11.688, 24.446], [5.683, 11.81, 20.41], [5.634, 10.582, 18.816], [0.486, 5.068, 22.956], [3.986, 10.32, 22.969], [2.181, 5.534, 18.711], [5.738, 6.483, 22.474], [4.027, 9.185, 19.288], [0.453, 5.406, 20.764], [7.407, 7.85, 20.534], [3.985, 5.067, 22.958], [9.244, 5.87, 18.606], [4.087, 2.463, 20.233], [5.738, 11.733, 22.484], [0.485, 6.433, 24.431], [7.483, 11.687, 24.445], [7.488, 6.434, 24.431], [2.236, 6.482, 22.475], [7.622, 5.355, 20.816], [8.777, 10.874, 18.599], [2.322, 11.871, 20.323], [7.483, 3.63, 24.487], [0.654, 7.957, 20.576], [7.483, 8.874, 24.49], [9.492, 3.203, 19.532], [5.734, 7.73, 24.061], [7.352, 9.267, 19.012], [3.983, 3.628, 24.489], [0.486, 10.321, 22.971], [0.511, 4.373, 18.756], [7.726, 4.255, 18.941], [2.236, 3.953, 22.674], [9.236, 9.207, 22.679], [7.485, 10.321, 22.97], [9.234, 11.733, 22.489], [5.745, 6.6, 20.317], [5.734, 9.206, 22.678], [2.235, 11.734, 22.487], [9.235, 7.728, 24.061], [9.234, 2.486, 24.07], [2.235, 7.729, 24.061], [0.399, 10.859, 20.582], [9.283, 6.871, 20.464], [0.485, 3.63, 24.486], [9.028, 11.88, 20.21], [5.735, 2.482, 24.068], [9.054, 6.508, 15.462], [0.73, 9.24, 18.967], [9.293, 8.424, 19.12], [3.97, 10.505, 20.878], [2.409, 8.09, 18.753], [5.586, 8.022, 18.784], [7.098, 2.546, 19.847], [9.234, 3.954, 22.676], [3.989, 11.686, 24.443], [7.88, 3.868, 17.056], [3.986, 6.433, 24.431], [4.011, 7.834, 20.749], [2.382, 10.587, 18.791], [1.67, 2.843, 19.261], [9.178, 7.484, 17.118], [9.236, 6.482, 22.474], [5.733, 3.954, 22.675], [7.484, 5.069, 22.957], [2.236, 9.208, 22.679], [3.995, 5.307, 20.753], [2.299, 6.669, 20.36], [2.235, 2.484, 24.069], [7.455, 10.599, 20.846], [0.485, 8.874, 24.49], [3.909, 4.052, 18.643], [9.306, 4.173, 15.367], [1.709, 6.626, 15.206], [5.931, 5.353, 15.496], [7.615, 8.615, 17.111], [7.116, 0.943, 16.152], [0.962, 4.734, 10.907], [0.774, 7.41, 12.529], [4.765, 1.48, 11.836], [8.33, 7.016, 12.539], [5.972, 5.28, 18.779], [0.886, 11.272, 15.247], [0.294, 8.65, 17.049]]}, "run_times": ["melt and quench of 2 cells with the learned potential PET-MAD, 64 runs (157 atoms): 2,016 to 4,639 s each on 4 vCPUs (AMD EPYC, Intel Xeon).", "r²SCAN relaxation, 127 runs (157 atoms): 111 to 1,214 s each on 16 vCPUs (AMD EPYC, Intel Xeon).", "HSE06 single point, 4 runs (157 atoms): 427 to 659 s each on 16 vCPUs (AMD EPYC)."]}